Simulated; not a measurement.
{"title": "Diffusion of Al through TaC, by C vacancies", "series": ["Al in conducting carbides, on a non-metal's site", "Guests in TaC, on the C site"], "method": "Plane-wave PAW DFT in our DFT code, in a neutral periodic cell of the ideal crystal, of fixed size, at 0 K, with no zero-point energy or spin–orbit coupling. The learned potential PET-OMat-S 1.0 proposed starting structures, and gives none of the values. r²SCAN relaxed them with quicker settings: a 2×2×2 k-mesh, a smearing of 0.2 eV, coarser grids, larger cores for a host's late metals, and plane waves that fade out around 390 eV. r²SCAN's energies are single points at those structures, on a 5×5×5 mesh (interpolated from a coarser one) with that cutoff at 390 eV and a search for lower electronic and magnetic states, and are extrapolated from a smearing of 0.1 eV to none. PBEsol, RPBE and optB86b-vdW gave single points on the coarse mesh, with spin only where r²SCAN has moments and with those structures stretched to each one's own lattice, and take r²SCAN's correction for the mesh. HSE06 did likewise at r²SCAN's lattice, for r²SCAN's lowest form and highest saddle alone, though a hybrid on so coarse a mesh is unreliable in a conductor. Tantalum has 13 valence electrons.", "search": "The potential found 8 forms and tried 38 paths between them. r²SCAN then made 9 relaxations, screened the saddles that could matter by single points, and made 2 climbing-image elastic bands, from bent starts. No saddle's vibrations were calculated. The search allows one vacancy, within 5.7 Å of the guest, and at most one host atom on a wrong site, so it leaves out clusters of vacancies. This is diffusion through the perfect lattice, while in a real film grain boundaries are often much faster.", "definitions": "The migration barrier is the highest saddle of the lowest path found on which the guest can travel without end, over the defect's lowest form. The pair has to travel as a whole, so the vacancy must also get round the guest, or leave it and come back. A binding energy is positive where the two attract. The activation energies are the highest saddle over the lone guest on its site, with and without the cost of making the vacancy, and hold at low temperature while few guests are paired. But where a vacancy costs less than the binding energy, most guests on these sites are paired in equilibrium, so the one with equilibrium vacancies counts from the pair, and equals the migration barrier. Clusters aren't allowed for. A guest that prefers another sort of site has to pay that difference too. A removed host atom goes to a reservoir at either of two limits. Each is where the host meets that pure element (body-centred cubic Ta; diamond) or, if that comes first, where the other element's vacancies cost nothing. Each method has its own limits, which are named as in r²SCAN. These are outer bounds, which ignore antisites, the host's other compounds and any that the guest would form. A relaxation volume is by how much the defect would swell a free crystal, and directions are on the conventional cell's three axes.", "known_errors": "Against measurements, the main method's activation energies with equilibrium vacancies, taken at a pure element's chemical potential or midway between the two and not at these records' narrower limits, were 51% off on average (2.25 eV, and at worst 101% too high, for Mo in MoSi₂) for 10 cases in TiC, ZrC, NbC, NiAl, MoSi₂, TiSi₂, CoSi₂ and TiN, and 9 were too high. That misses our mark for the values. The other functionals erred alike. The cell's size and the search's limits explain a part. The rest, which wasn't tested, is probably that real samples are off stoichiometry, and diffuse by clusters of defects or along boundaries. So diffusion in a real film may be many decades faster. The barrier wasn't checked apart from the other terms. In tests, a final mesh 1.6 times as dense moved 9 barriers by 0.01 eV on average (0.4% of their size, and 0.03 eV at most), and 21 vacancies' formation energies by 0.03 eV on average (1.4% of their size, and 0.13 eV at most). Cells of twice the size moved 14 barriers by 0.09 eV on average (3.0% of their size, and 0.39 eV at most), and 12 vacancies' formation energies by 0.07 eV on average (2.3% of their size, and 0.29 eV at most). VASP in our DFT code's place moved 7 barriers by 0.01 eV on average (0.3% of their size, and 0.02 eV at most), and 4 vacancies' formation energies by 0.01 eV on average (0.3% of their size, and 0.02 eV at most). The search can miss a lower path or form. Of 53 routes that a test searched again, twice as hard and with other potentials, 4 ended with a saddle or a resting form over 0.1 eV lower, and 2 with one that much higher, by up to 23% of the barrier. Binding energies are less sure in proportion. The denser mesh moved 7 of them by 0.03 eV on average (9% of their size, and 0.06 eV at most), and the larger cells moved 10 by 0.04 eV (10%, and 0.14 eV at most).", "host": {"name": "TaC", "structure": "rock salt", "space_group": "Fm-3m (225)", "r²SCAN lattice constants, Å": [4.462, 4.462, 4.462], "r²SCAN bulk modulus, GPa": 336, "supercell": "128 sites, at least 12.62 Å from their images", "formation energy, eV per atom": {"r²SCAN": -0.74, "PBEsol": -0.68, "RPBE": -0.65, "optB86b-vdW": -0.7}, "r²SCAN mean Bader charges, e": {"Ta": 2.01, "C": -2.01}, "r²SCAN chemical potentials, in eV from the pure elements'": {"Ta-rich (where C vacancies cost nothing)": {"Ta": -0.85, "C": -0.63}, "C-rich": {"Ta": -1.48, "C": 0.0}}}, "values": {"migration barrier, eV": {"r²SCAN": 2.29, "PBEsol": 2.34, "RPBE": 2.1, "optB86b-vdW": 2.34, "HSE06": 2.23}, "vacancy's formation energy, eV": {"against pure C": {"r²SCAN": 0.63, "PBEsol": 0.43, "RPBE": 0.42, "optB86b-vdW": 0.6}, "Ta-rich (where C vacancies cost nothing)": {"r²SCAN": 0.0, "PBEsol": 0.0, "RPBE": 0.0, "optB86b-vdW": 0.0}, "C-rich": {"r²SCAN": 0.63, "PBEsol": 0.43, "RPBE": 0.42, "optB86b-vdW": 0.6}}, "activation energy with equilibrium vacancies, eV": {"Ta-rich (where C vacancies cost nothing)": {"r²SCAN": 2.29, "PBEsol": 2.34, "RPBE": 2.1, "optB86b-vdW": 2.34}, "C-rich": {"r²SCAN": 2.74, "PBEsol": 2.67, "RPBE": 2.39, "optB86b-vdW": 2.78}}, "binding energy of the lowest pair, eV": {"r²SCAN": 0.17, "PBEsol": 0.1, "RPBE": 0.13, "optB86b-vdW": 0.16}, "activation energy at a fixed concentration of vacancies, eV": {"r²SCAN": 2.11, "PBEsol": 2.24, "RPBE": 1.98, "optB86b-vdW": 2.18}, "r²SCAN binding energy of a pair 5.46 Å apart, eV": 0.04, "the path's highest hop that moves the guest": {"in which": "the guest moves 2.97 Å", "its top over the lowest pair, eV": {"r²SCAN": 2.14, "PBEsol": 2.2, "RPBE": 2.09, "optB86b-vdW": 2.24}}, "directions": "That barrier is for travel in all three dimensions.", "agreement": "r²SCAN, PBEsol, RPBE and optB86b-vdW put the migration barrier from 2.10 to 2.34 eV, a spread of 10% of r²SCAN's value."}, "rates": {"about": "Each is log₁₀ of a rate in s⁻¹, as ν exp(−E/kT) with that functional's energy. ν is 15 THz, the frequency in a sine-shaped well of the limiting hop's r²SCAN height, length and mass. That leaves out the entropy and the number of equivalent hops, which can add two or more decades, and an error of 0.1 eV is 0.75 decades at 400 °C.", "one pair's passages over the highest saddle": {"100 °C": {"r²SCAN": -17.7, "PBEsol": -18.4, "RPBE": -15.2, "optB86b-vdW": -18.4}, "400 °C": {"r²SCAN": -3.9, "PBEsol": -4.3, "RPBE": -2.6, "optB86b-vdW": -4.3}, "800 °C": {"r²SCAN": 2.4, "PBEsol": 2.2, "RPBE": 3.3, "optB86b-vdW": 2.2}}}, "the lowest form, in r²SCAN": {"form": "The guest is on a site of C, 0.06 Å from its centre. Empty site: C (4.4 Å from the guest).", "guest's nearest atoms' distances, Å": {"Ta": [2.39, 2.43, 2.43, 2.43, 2.43, 2.45]}, "guest's Bader charge, e": 0.61, "guest's Bader volume, Å³": 9.6, "guest's moment, μB": 0.0, "relaxation volume, Å³": 9.3, "atoms around the guest (x y z from it, Å)": "Ta 2.39 -0.01 -0.01; Ta -0.06 2.43 -0.01; Ta -0.06 -0.01 2.43; Ta -0.06 -2.43 0.00; Ta -0.06 0.00 -2.43; Ta -2.45 0.00 0.00; C 2.18 2.24 0.00; C 2.18 0.00 2.24; C 2.18 0.00 -2.24; C 2.18 -2.25 0.00; C -0.06 2.24 2.24; C -0.06 2.24 -2.24; C -0.06 -2.24 2.24; C -0.06 -2.24 -2.24; C -2.30 2.25 0.00; C -2.30 0.00 2.25; C -2.29 0.00 -2.25; C -2.29 -2.25 0.00"}, "the highest saddle, in r²SCAN": {"on a hop in which": "an atom of C moves 1.89 Å", "that atom's nearest atoms' distances, Å": {"Al": [1.91], "Ta": [2.03, 2.07, 2.12]}, "guest's nearest atoms' distances, Å": {"C": [1.91], "Ta": [2.42, 2.43, 2.43, 2.45]}, "guest's Bader charge, e": 0.87, "guest's Bader volume, Å³": 8.7, "guest's moment, μB": 0.0, "relaxation volume, Å³": 15.3, "atoms around the guest (x y z from it, Å)": "C -1.21 1.33 0.65; Ta 0.35 2.40 -0.09; Ta 0.18 -0.20 -2.41; Ta -2.41 -0.32 0.09; Ta 0.06 -0.22 2.44; Ta 2.48 -0.16 0.06; Ta 0.13 -2.50 0.05; C -2.11 -0.16 -2.15; C 0.15 2.10 -2.19; C 2.44 2.11 0.03; C 2.37 -0.16 -2.20; C -2.20 -0.24 2.37; C 0.11 -2.39 -2.19; C -2.14 -2.44 0.05; C 2.34 -0.14 2.29; C 0.10 -2.38 2.30; C 2.35 -2.38 0.05"}, "path": {"about": "Energies here are r²SCAN's with the quicker settings, over form A, which is the lowest with the final ones. These hops can be repeated without end, and each round advances the guest by 1.58 Å along [1 -1 0] on average.", "forms": {"A": {"energy, eV": 0.0, "form": "The guest is on a site of C, 0.06 Å from its centre. Empty site: C (4.4 Å from the guest)."}, "B": {"energy, eV": 0.07, "form": "The guest is on a site of C, 0.09 Å from its centre. Empty site: C (3.1 Å from the guest)."}, "C": {"energy, eV": 1.91, "form": "The guest is on a site of C, 0.08 Å from its centre. Empty or shared sites: C (3.1 Å from the guest), C (3.1 Å from the guest). An atom of C lies off the sites, 1.85 Å from the guest."}}, "hops": [{"from": "B", "to": "C", "in which": "an atom of C moves 1.89 Å", "top, eV": 2.19}, {"from": "C", "to": "B", "in which": "an atom of C moves 1.89 Å", "top, eV": 2.19}, {"from": "B", "to": "B", "in which": "the guest moves 2.97 Å", "top, eV": 2.02}]}, "run_times": ["r²SCAN relaxation of the perfect supercell, in our DFT code (128 atoms): 65 s on 16 vCPUs (AMD EPYC).", "r²SCAN single points at the full cutoff, on the fine mesh with a search for lower electronic states, and on the coarse mesh, in our DFT code, 7 runs (127 to 128 atoms): 639 to 950 s each on 16 vCPUs (AMD EPYC).", "single points in PBEsol, RPBE, optB86b-vdW, in our DFT code, 4 runs (127 to 128 atoms): 100 to 520 s each on 8 vCPUs (AMD EPYC).", "relaxations of a reference crystal or molecule in each functional, in our DFT code, 8 runs (1 to 8 atoms): 4 to 22 s each on 8 vCPUs (AMD EPYC, Intel Xeon).", "a search for forms and paths with the learned potential PET-OMat-S 1.0, which only proposes structures (127 atoms): 806 s on 8 vCPUs (Intel Xeon).", "a stretch of the search for the lowest path, which is many r²SCAN relaxations and elastic bands, in our DFT code (127 atoms): 1,022 s on 16 vCPUs (AMD EPYC).", "r²SCAN single points at the full cutoff, on the fine mesh with a search for lower electronic states, and on the coarse mesh, in our DFT code (127 atoms): 28 s on one H100.", "single points in HSE06, in our DFT code (127 atoms): 45 s on one H200.", "a search for single sites' forms with the learned potential PET-OMat-S 1.0, which only proposes structures, 2 runs (127 to 128 atoms): 68 to 240 s each on 4 vCPUs (AMD EPYC, Intel Xeon).", "r²SCAN relaxations of one site, in our DFT code, 2 runs (127 to 128 atoms): 63 to 133 s each on 8 vCPUs (AMD EPYC)."]}